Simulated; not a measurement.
{"formula": "C3H3CsN2O3S", "space_group": "P2_1/c", "property": "band gap under pressure", "method": {"name": "r²SCAN+rVV10, from cells of slightly less and more volume with the shape and atoms relaxed, at 0 K", "program": "dft", "known_error": "In our tests of r²SCAN on nine mostly stiff crystals without moments, the gap's dE/d ln V was on average 1.0 eV from the measured one and its dE/dP 7 meV per GPa, though a soft crystal's error per GPa can be many times that."}, "notes": ["The remaining notes are on the crystal's structure and ground state.", "The gap in r²SCAN+rVV10 is typically 20 to 30% too narrow, by our tests."], "caution": "Some of these results are doubtful; see the notes after them.", "values": {"gap_slope_with_pressure_meV_per_GPa": -3.6, "gap_slope_with_log_volume_eV": 0.07, "least_direct_gap_slope_with_log_volume_eV": 0.21, "hydrostatic_bulk_modulus_GPa": 19.0}, "structure": {"cell": {"a": 8.794, "b": 7.986, "c": 9.612, "beta": 91.48}, "sites": [["Cs", "4e", 0.0913, 0.1723, 0.1931], ["C", "4e", 0.4035, 0.7412, 0.5744], ["C", "4e", 0.445, 0.6133, 0.665], ["C", "4e", 0.4602, 0.2118, 0.4887], ["O", "4e", 0.1158, 0.6832, 0.5718], ["O", "4e", 0.2024, 0.5453, 0.1549], ["O", "4e", 0.2121, 0.6111, 0.9081], ["N", "4e", 0.3438, 0.1963, 0.9412], ["N", "4e", 0.4052, 0.0903, 0.849], ["H", "4e", 0.3354, 0.0122, 0.7918], ["H", "4e", 0.3798, 0.5446, 0.7393], ["H", "4e", 0.4417, 0.1165, 0.5657], ["S", "4e", 0.22, 0.6774, 0.0492]], "relaxed_in": "r²SCAN+rVV10", "starting_structure": "a measured one from the Crystallography Open Database"}, "ground_state": {"method": "r²SCAN+rVV10", "program": "dft", "energy_above_hull_meV_per_atom": 215, "band_gap_eV": 4.95, "magnetic_order": "none"}, "notes_on_the_results": {"notes": ["With 2% less and more volume (steps of 0.02 in ln V), and the shape and atoms relaxed, the pressure changes by +0.40 and −0.36 GPa, which is a bulk modulus of 19.0 GPa. Each 1% of volume changes a by 0.10%, b by 0.44% and c by 0.46%, and the angles too.", "The r²SCAN+rVV10 gap changes by +2 meV when squeezed and by +4 meV when stretched, so dE/d ln V is 0.07 eV and dE/dP is −3.6 meV per GPa. The two sides differ, so that slope is rough.", "The least direct gap changes by −1 meV when squeezed and by +8 meV when stretched, so its dE/d ln V is 0.21 eV and its dE/dP is −11.2 meV per GPa. The two sides differ, so that slope is rough.", "A slope of under 1 eV in the volume is within the method's error, so even its sign is unsure."]}, "run_times": {"this_property": ["r²SCAN+rVV10 relaxation in a fixed cell, 9 runs (52 atoms, 75 k-points): from 47 s (4 steps) to 77 s (9 steps) on 16 vCPUs (AMD EPYC), summing to 8.8 min.", "r²SCAN+rVV10 single point with band energies, 3 runs (52 atoms, 3×3×3 k-mesh, bands at 48 k-points): 23 to 29 s each on 16 vCPUs (AMD EPYC), summing to 77 s.", "Together these used 2.7 vCPU-hours."]}}